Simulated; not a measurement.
{"formula": "Y2Be2SiO7", "space_group": "P-42_1m", "property": "electric field gradients and quadrupole couplings", "method": {"name": "r²SCAN", "program": "dft", "known_error": "In our tests on 74 crystals, 83 quadrupole couplings of various elements lay typically 10% from the measured ones, and within 25% four times in five, though small ones can be far off."}, "notes": ["The gradients are for atoms at rest. Vzz is the tensor's principal value of largest size. A coupling is the size of eQVzz/h, for the isotope's tabulated quadrupole moment Q (Stone, IAEA, INDC(NDS)-0833, 2021). A site's number counts its element's sites in the structure's order.", "The remaining notes are on the crystal's structure and ground state.", "The gap in r²SCAN is typically 20 to 30% too narrow, by our tests."], "caution": "Some of these results are doubtful; see the notes after them.", "structure": {"cell": {"a": 7.285, "c": 4.754}, "sites": [["Y", "4e", 0.1591, 0.6591, 0.4932], ["Be", "4e", 0.3631, 0.8631, 0.0407], ["Si", "2a", 0, 0, 0], ["O", "2c", 0, 0.5, 0.8186], ["O", "4e", 0.3584, 0.8584, 0.7087], ["O", "8f", 0.0814, 0.1626, 0.8007]], "relaxed_in": "r²SCAN", "starting_structure": "a measured one from the Crystallography Open Database"}, "values": {"sites": {"Y": {"Vzz_1e21_V_per_m2": -12.3, "asymmetry": 0.16}, "Be": {"Vzz_1e21_V_per_m2": -0.44, "asymmetry": 0.61, "isotope": "9Be", "quadrupole_coupling_size_MHz": 0.559, "highest_NQR_line_MHz": 0.296}, "Si": {"Vzz_1e21_V_per_m2": 0.24, "asymmetry": 0.0}, "O1": {"Vzz_1e21_V_per_m2": 0.54, "asymmetry": 0.81, "Vzz_axis": "along c", "isotope": "17O", "quadrupole_coupling_size_MHz": 0.334, "highest_NQR_line_MHz": 0.091}, "O2": {"Vzz_1e21_V_per_m2": 1.25, "asymmetry": 0.39, "Vzz_axis": "at 32° to its shortest bond (to Be)", "isotope": "17O", "quadrupole_coupling_size_MHz": 0.776, "highest_NQR_line_MHz": 0.226}, "O3": {"Vzz_1e21_V_per_m2": 4.05, "asymmetry": 0.35, "Vzz_axis": "towards a neighbouring Si", "isotope": "17O", "quadrupole_coupling_size_MHz": 2.51, "highest_NQR_line_MHz": 0.735}}}, "ground_state": {"method": "r²SCAN", "program": "dft", "energy_above_hull_meV_per_atom": 0, "magnetic_order": "none"}, "notes_on_the_results": {"notes": ["By Löwdin's projections, O1's p orbital along the axis of Vzz holds 1.68 electrons, and the two across it 1.69 each on average; O2's p orbital along the axis of Vzz holds 1.67 electrons, and the two across it 1.70 each on average; O3's p orbital along the axis of Vzz holds 1.62 electrons, and the two across it 1.74 each on average. These counts move charge from anions to cations, so they compare only between sites with like neighbours, and to about 0.03 electron. In our tests an imbalance of under 0.2 electron followed the gradient poorly.", "Where the asymmetry is near 1, Vzz's sign and axis say little."]}, "run_times": {"this_property": ["r²SCAN single point with electric field gradients (24 atoms, 144 k-points): 13 s on 4 vCPUs (AMD EPYC).", "r²SCAN single point (24 atoms, 144 k-points): 32 s on 4 vCPUs (AMD EPYC).", "Together these used 3.0 vCPU-minutes."]}}